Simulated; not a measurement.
{"material": "amorphous SiO₂/largely crystalline HfO₂ with an oxide layer of 50% Ba and 50% Pa", "family": "dipole layers between amorphous silica and largely crystalline hafnia", "design": {"dopant": "Ba", "codopant": "Pa", "share": 50}, "added_cations_1e14_per_cm2": {"Ba": 3.63, "Pa": 3.63}, "method": "Learned potentials made this structure. NEP89 quenched the two films, and PET-MAD relaxed them, and then, with every mass set to 25 u, melted the middle of the stack at 5000 K, held it at 3200 K for 4.5 ps, cooled it to 1400 K in 9 ps and then to 100 K, and relaxed it. r²SCAN at 500 eV (PAW, Γ point, dipole correction) then relaxed it for up to 12 steps, towards 0.12 eV/Å. Atoms tagged 0 stayed where the potentials put them, and those tagged 2 moved as one body. The undoped stacks' and crystalline oxides' values were calculated beforehand in the DFT code, with the same PAW files. A threshold shift is the vacuum step of a blank, which is the same stack with a layer of HfO₂, less this stack's.", "check_against_measurements": "This method missed its check: for six elements, differences between mean shifts were 0.32 V off, where 0.25 was allowed and predicting no change gives 0.44. That supports a large change's direction, and not its size. The other quantities are unchecked. No measured shift was compared for Ba. No measured shift was compared for Pa.", "limits": "There is no silicon channel, gate metal or fixed charge, and the layer was put at the interface by hand. The potentials have no explicit long-range electrostatics. PET-MAD's energies favour large dipoles more than r²SCAN's do, so it probably exaggerates differences between layers. The slab's free faces can set its gap. The melt's height is fixed by an assumed volume for each oxide, which the added thickness mostly repeats.", "note": "This is one small glass. Its step scatters from glass to glass by 0.6 to 1.2 V, depending on the layer, so only the mean of many is a prediction. A state's shares are as the DFT code divides it among the atoms, and another division would give other shares.", "zero_of_the_shifts": "The blank only adds HfO₂ to HfO₂, which should shift nothing, yet its vacuum step lies 0.26 ± 0.05 V from that of the stack with no layer, for an unknown cause. So the zero of these shifts is unsure by about that much, and those from the blank were mostly more negative than the measured ones.", "threshold_shift_of_all_cells_V": {"mean": -0.665, "standard_error": 0.073, "cells": 128, "mean_from_the_stack_with_no_layer": -0.401}, "r2SCAN": {"vacuum_step_hafnia_less_silica_eV": -0.737, "slab_gap_eV": 2.637, "highest_filled_state_shares": {"O": 0.8, "Si": 0.0, "Hf": 0.01, "Ba": 0.01, "Pa": 0.17}, "lowest_empty_state_shares": {"O": 0.19, "Si": 0.0, "Hf": 0.03, "Ba": 0.0, "Pa": 0.78}, "threshold_shift_V": 0.003, "largest_force_left_eV_per_angstrom": 0.072, "dopants": {"Ba": {"effective_coordination_number": 5.55, "oxygen_bond_angstrom": 2.703, "share_of_its_oxygens_on_Si": 0.65, "share_of_its_oxygens_on_Hf": 0.3}, "Pa": {"effective_coordination_number": 5.84, "oxygen_bond_angstrom": 2.157, "share_of_its_oxygens_on_Si": 0.0, "share_of_its_oxygens_on_Hf": 0.89}}, "Si_O_Si_bridges": 43, "oxygens_on_one_Si": 10, "O_O_bonds": 0}, "structure_from_the_learned_potentials": {"cell_angstrom": [10.5, 10.5, 30.0], "elements": "O O Si O O O O O O O Si O O O Si Si O O Si Si O O Si Si O O Si O Si Si O Si Si Si Si Si O Si Si O Si O Si O O O O O Si O O O O O O Si O O O O O O O Si O O Si O O O O O O Hf Hf Hf O O O Hf O O O O O Hf O O O Hf Hf Hf O O O Hf O O O O O Hf O O O O O O O Hf O O O O Hf O Hf O O Hf Hf O O O Hf O O O O O Hf O Hf Hf Hf Hf O Hf O O O Hf O Hf Ba Pa O O O O O O O Pa O Ba Pa O Ba Pa O O O Ba O O", "tags": "1010001011010010111101101000001110001111111110101111000010000010000101112211222121112211111212222121121221212212111112122111222222211112111222211111111111111111111111", "positions_angstrom": [[8.476, 8.762, 10.183], [10.096, 2.97, 6.232], [1.197, 9.704, 11.451], [10.276, 7.886, 8.355], [8.275, 9.634, 7.711], [0.673, 5.413, 7.473], [8.159, 4.649, 10.76], [6.567, 9.819, 5.566], [1.171, 6.32, 9.923], [1.393, 0.66, 12.172], [7.968, 6.648, 6.58], [5.878, 7.543, 14.412], [10.433, 0.871, 7.776], [6.603, 4.826, 8.573], [6.361, 7.645, 12.906], [10.237, 1.318, 6.221], [3.84, 0.643, 13.411], [6.492, 0.552, 18.888], [9.736, 7.342, 15.848], [2.226, 5.495, 10.825], [8.426, 7.992, 5.725], [3.409, 2.041, 11.241], [9.11, 4.694, 14.605], [3.906, 7.888, 8.131], [3.456, 6.445, 11.264], [9.047, 0.356, 5.597], [1.273, 0.52, 8.607], [5.052, 3.951, 6.751], [8.095, 9.594, 6.099], [8.754, 8.41, 8.663], [8.02, 4.399, 13.447], [3.829, 8.02, 11.171], [3.095, 2.701, 9.806], [2.573, 0.771, 6.067], [4.541, 2.48, 7.202], [5.128, 10.182, 6.232], [2.526, 8.832, 11.726], [1.502, 4.24, 13.618], [8.764, 9.322, 11.7], [7.713, 8.543, 12.658], [7.098, 4.688, 12.092], [5.132, 8.406, 12.036], [2.758, 1.486, 12.674], [2.782, 4.265, 9.93], [1.456, 4.877, 12.11], [2.347, 10.496, 7.503], [10.447, 3.95, 14.017], [4.578, 6.407, 7.982], [7.803, 3.907, 9.312], [7.512, 2.392, 9.593], [6.574, 6.214, 12.182], [6.028, 3.554, 11.964], [7.896, 7.128, 8.15], [5.435, 1.147, 6.914], [3.135, 2.264, 6.406], [9.962, 4.317, 7.194], [9.955, 8.844, 15.298], [4.354, 2.448, 8.808], [2.32, 7.533, 7.892], [6.473, 6.124, 6.223], [8.878, 5.3, 6.47], [1.109, 0.936, 5.386], [4.093, 8.472, 9.631], [0.96, 6.769, 8.367], [9.624, 3.639, 8.641], [4.681, 8.892, 7.117], [5.628, 5.337, 7.374], [1.753, 1.947, 9.257], [3.78, 10.468, 5.308], [10.363, 8.973, 11.971], [2.168, 2.764, 13.493], [1.034, 10.02, 9.842], [5.878, 5.709, 22.682], [7.132, 2.207, 24.263], [6.24, 2.172, 20.505], [2.115, 2.288, 16.937], [8.601, 5.711, 22.868], [5.878, 2.208, 22.681], [5.84, 0.458, 24.638], [8.814, 7.208, 19.053], [5.839, 7.464, 24.637], [8.583, 0.762, 17.073], [3.493, 6.988, 16.928], [5.998, 3.285, 16.035], [0.586, 3.96, 24.63], [9.717, 7.459, 23.156], [1.009, 0.934, 15.99], [2.207, 5.61, 18.855], [4.758, 3.895, 21.018], [10.164, 10.234, 16.665], [0.913, 9.322, 20.437], [7.134, 9.206, 24.263], [7.673, 2.688, 18.75], [3.353, 2.21, 22.877], [5.881, 9.204, 22.68], [9.715, 3.959, 23.155], [0.586, 0.459, 24.63], [7.662, 5.504, 18.681], [8.602, 9.208, 22.869], [2.107, 3.943, 20.742], [10.122, 5.579, 18.951], [4.465, 7.462, 23.168], [10.05, 0.467, 20.944], [8.282, 7.457, 24.686], [3.027, 3.959, 24.69], [10.075, 7.543, 20.738], [5.839, 3.962, 24.638], [7.526, 0.635, 21.009], [8.28, 3.959, 24.682], [1.877, 9.208, 24.263], [10.13, 3.966, 21.076], [0.585, 7.459, 24.63], [3.362, 3.9, 17.121], [3.634, 0.868, 17.168], [3.539, 3.945, 19.29], [8.685, 4.231, 16.109], [0.831, 2.26, 20.586], [0.628, 5.703, 22.674], [4.849, 7.441, 20.956], [1.879, 5.707, 24.262], [7.134, 5.709, 24.263], [8.626, 7.404, 17.032], [4.803, 0.483, 20.963], [4.849, 9.159, 18.866], [9.716, 0.46, 23.157], [3.35, 9.212, 22.877], [3.026, 0.46, 24.692], [3.351, 5.711, 22.876], [0.625, 2.207, 22.675], [8.282, 0.458, 24.685], [4.466, 0.46, 23.168], [0.719, 3.855, 17.05], [8.686, 0.712, 19.201], [9.244, 3.937, 18.066], [3.577, 0.459, 19.223], [4.467, 3.962, 23.166], [2.054, 7.461, 20.688], [2.031, 5.499, 16.678], [4.836, 5.558, 18.925], [0.627, 9.204, 22.675], [8.598, 2.208, 22.869], [1.879, 2.209, 24.262], [3.025, 7.459, 24.69], [0.863, 5.632, 20.558], [9.836, 2.441, 11.172], [6.382, 9.301, 20.47], [2.237, 2.182, 18.92], [2.242, 5.13, 14.702], [10.126, 2.246, 18.94], [7.343, 3.796, 21.045], [10.389, 9.823, 18.619], [6.036, 0.052, 15.77], [4.803, 2.355, 19.028], [3.526, 7.444, 19.056], [8.06, 9.148, 19.129], [6.123, 5.805, 16.318], [6.17, 1.59, 16.941], [2.348, 9.296, 18.886], [6.047, 1.178, 11.419], [6.38, 5.489, 20.533], [0.625, 6.875, 16.526], [9.313, 6.31, 14.659], [2.096, 0.497, 20.728], [3.963, 9.316, 15.2], [8.559, 0.397, 11.776], [7.493, 7.309, 20.67]]}, "structure_after_r2SCAN": {"cell_angstrom": [10.5, 10.5, 30.0], "elements": "O O Si O O O O O O O Si O O O Si Si O O Si Si O O Si Si O O Si O Si Si O Si Si Si Si Si O Si Si O Si O Si O O O O O Si O O O O O O Si O O O O O O O Si O O Si O O O O O O Hf Hf Hf O O O Hf O O O O O Hf O O O Hf Hf Hf O O O Hf O O O O O Hf O O O O O O O Hf O O O O Hf O Hf O O Hf Hf O O O Hf O O O O O Hf O Hf Hf Hf Hf O Hf O O O Hf O Hf Ba Pa O O O O O O O Pa O Ba Pa O Ba Pa O O O Ba O O", "tags": "1010001011010010111101101000001110001111111110101111000010000010000101112211222121112211111212222121121221212212111112122111222222211112111222211111111111111111111111", "positions_angstrom": [[8.491, 8.794, 10.173], [10.096, 2.97, 6.232], [1.234, 9.739, 11.456], [10.276, 7.886, 8.355], [8.275, 9.634, 7.711], [0.673, 5.413, 7.473], [8.231, 4.663, 10.654], [6.567, 9.819, 5.566], [1.167, 6.324, 9.922], [1.452, 0.708, 12.167], [7.968, 6.648, 6.58], [5.993, 7.465, 14.292], [10.433, 0.871, 7.776], [6.603, 4.826, 8.573], [6.442, 7.681, 12.797], [10.237, 1.318, 6.221], [3.971, 0.646, 13.19], [6.884, 0.613, 18.453], [10.04, 7.478, 15.414], [2.304, 5.474, 10.687], [8.426, 7.992, 5.725], [3.364, 2.253, 11.241], [9.301, 4.776, 14.342], [3.906, 7.888, 8.131], [3.479, 6.449, 11.205], [9.047, 0.356, 5.597], [1.273, 0.52, 8.607], [5.052, 3.951, 6.751], [8.095, 9.594, 6.099], [8.754, 8.41, 8.663], [8.137, 4.47, 13.272], [3.839, 8.031, 11.153], [3.082, 2.765, 9.744], [2.573, 0.771, 6.067], [4.541, 2.48, 7.202], [5.128, 10.182, 6.232], [2.548, 8.842, 11.731], [1.668, 4.23, 13.46], [8.808, 9.397, 11.668], [7.733, 8.662, 12.625], [7.173, 4.773, 11.956], [5.143, 8.414, 12.011], [2.827, 1.532, 12.627], [2.848, 4.349, 9.662], [1.629, 4.625, 11.883], [2.347, 10.496, 7.503], [10.591, 3.955, 13.762], [4.578, 6.407, 7.982], [7.818, 3.885, 9.259], [7.504, 2.379, 9.546], [6.725, 6.322, 11.976], [6.051, 3.69, 11.884], [7.896, 7.128, 8.15], [5.435, 1.147, 6.914], [3.135, 2.264, 6.406], [9.962, 4.317, 7.194], [10.261, 8.949, 14.788], [4.354, 2.448, 8.808], [2.32, 7.533, 7.892], [6.473, 6.124, 6.223], [8.878, 5.3, 6.47], [1.109, 0.936, 5.386], [4.091, 8.498, 9.618], [0.96, 6.769, 8.367], [9.624, 3.639, 8.641], [4.681, 8.892, 7.117], [5.628, 5.337, 7.374], [1.751, 1.964, 9.24], [3.78, 10.468, 5.308], [10.392, 9.016, 11.938], [2.368, 2.751, 13.642], [1.075, 10.03, 9.846], [6.288, 5.816, 22.223], [7.543, 2.314, 23.804], [6.643, 2.28, 20.044], [2.553, 2.379, 16.398], [9.011, 5.818, 22.409], [6.289, 2.314, 22.222], [6.251, 0.565, 24.179], [9.207, 7.321, 18.638], [6.249, 7.571, 24.178], [8.938, 0.842, 16.637], [3.769, 7.077, 16.571], [6.301, 3.121, 15.416], [0.996, 4.066, 24.17], [10.127, 7.566, 22.697], [1.416, 0.922, 15.652], [2.6, 5.709, 18.47], [5.16, 3.995, 20.544], [10.495, 10.274, 16.229], [1.296, 9.438, 19.982], [7.545, 9.313, 23.804], [8.052, 2.757, 18.375], [3.763, 2.317, 22.418], [6.292, 9.311, 22.221], [10.126, 4.066, 22.696], [0.997, 0.566, 24.171], [8.085, 5.584, 18.299], [9.013, 9.315, 22.41], [2.505, 4.019, 20.29], [10.556, 5.732, 18.46], [4.875, 7.569, 22.708], [10.453, 0.562, 20.497], [8.693, 7.564, 24.227], [3.438, 4.066, 24.23], [10.453, 7.626, 20.326], [6.25, 4.068, 24.179], [7.913, 0.741, 20.582], [8.69, 4.066, 24.223], [2.288, 9.315, 23.804], [10.515, 4.083, 20.578], [0.996, 7.566, 24.171], [3.736, 4.056, 16.661], [4.086, 0.978, 16.696], [3.928, 4.015, 18.829], [8.932, 4.326, 15.847], [1.251, 2.355, 20.121], [1.039, 5.81, 22.214], [5.244, 7.53, 20.495], [2.289, 5.814, 23.803], [7.545, 5.816, 23.804], [9.001, 7.632, 16.647], [5.193, 0.583, 20.506], [5.229, 9.262, 18.452], [10.126, 0.567, 22.698], [3.761, 9.319, 22.418], [3.437, 0.567, 24.233], [3.762, 5.818, 22.417], [1.036, 2.314, 22.216], [8.692, 0.565, 24.226], [4.877, 0.567, 22.71], [1.085, 3.904, 16.624], [9.086, 0.814, 18.783], [9.602, 4.033, 17.739], [3.966, 0.568, 18.764], [4.878, 4.068, 22.707], [2.425, 7.586, 20.24], [2.287, 5.614, 16.346], [5.221, 5.647, 18.495], [1.038, 9.311, 22.216], [9.009, 2.315, 22.41], [2.29, 2.316, 23.802], [3.435, 7.566, 24.232], [1.246, 5.729, 20.113], [9.896, 2.519, 11.151], [6.775, 9.43, 20.026], [2.632, 2.274, 18.409], [2.42, 5.285, 14.353], [10.519, 2.329, 18.519], [7.725, 3.921, 20.624], [10.782, 9.894, 18.173], [6.357, 0.044, 15.157], [5.203, 2.442, 18.555], [3.898, 7.552, 18.664], [8.5, 9.28, 18.797], [6.241, 5.574, 15.943], [6.56, 1.5, 16.429], [2.739, 9.4, 18.432], [6.1, 1.267, 11.511], [6.758, 5.585, 20.086], [0.948, 7.039, 16.072], [9.561, 6.379, 14.311], [2.497, 0.61, 20.261], [4.18, 9.293, 14.955], [8.632, 0.474, 11.718], [7.831, 7.413, 20.182]]}, "run_times": ["melt and quench of 2 cells with the learned potential PET-MAD, 64 runs (166 atoms): 2,533 to 7,048 s each on 4 vCPUs (AMD EPYC, Intel Xeon).", "r²SCAN relaxation, 128 runs (166 atoms): 292 to 1,799 s each on 16 vCPUs (AMD EPYC, Intel Xeon).", "HSE06 single point, 4 runs (166 atoms): 450 to 884 s each on 16 vCPUs (AMD EPYC, Intel Xeon)."]}